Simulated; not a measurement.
{"formula": "SrSiO3", "space_group": "C2/c", "property": "effective masses", "method": {"name": "r²SCAN without spin–orbit coupling or phonons, as the bare bands' conductivity masses, averaged over each edge's carriers at 300 K", "program": "The DFT code and BoltzTraP2 26.3.1"}, "notes": ["A carrier's mass is the harmonic mean over directions.", "The distance to the next band is the least at one k-point, among the states within 0.1 eV of the edge.", "Coordinates of k are in the reciprocal axes of the conventional cell.", "The remaining notes are on the crystal's structure and ground state.", "The gap in r²SCAN is typically 20 to 30% too narrow, by our tests."], "caution": "Some of these results are doubtful; see the notes after them.", "values": {"electron_mass_mₑ": 0.48, "electron_masses_by_direction_mₑ": {"at 4° from a": 0.47, "along b": 0.47, "at 4° from the normal to the ab plane": 0.5}, "electron_density_of_states_mass_mₑ": 0.47, "effective_density_of_conduction_states_at_300_K_per_cm3": 8.2e+18, "conduction_bottom_at": "Γ", "distance_to_the_next_conduction_band_eV": 1.38, "hole_mass_mₑ": 8.7, "hole_masses_by_direction_mₑ": {"at 2° from the normal to the ab plane": 4.0, "at 2° from a": 20, "along b": 22}, "hole_density_of_states_mass_mₑ": 12, "effective_density_of_valence_states_at_300_K_per_cm3": 1.1e+21, "valence_top_at": "near k = (0.09, 0, 0.31)", "distance_to_the_next_valence_band_eV": 0.0}, "structure": {"cell": {"a": 12.347, "b": 7.153, "c": 10.89, "beta": 111.61}, "sites": [["Sr", "4c", 0.25, 0.25, 0], ["Sr", "8f", 0.0868, 0.2404, 0.4991], ["Si", "4e", 0, 0.8315, 0.25], ["Si", "8f", 0.1239, 0.4579, 0.2462], ["O", "4e", 0, 0.3686, 0.25], ["O", "8f", 0.0472, 0.0655, 0.8893], ["O", "8f", 0.1067, 0.3105, 0.7482], ["O", "8f", 0.127, 0.4079, 0.1049], ["O", "8f", 0.2224, 0.4058, 0.3846]], "relaxed_in": "r²SCAN", "starting_structure": "a measured one from the Crystallography Open Database"}, "ground_state": {"method": "r²SCAN", "program": "dft", "energy_above_hull_meV_per_atom": 0, "magnetic_order": "none"}, "notes_on_the_results": {"on_the_method": {"known_error": "We have no test on bands as narrow as its holes', whose masses depend strongly on the functional, and whose real carriers often hop as small polarons, while in our tests the electrons' masses of 12 semiconductors were 8% off HSE06's."}}, "run_times": {"this_property": ["r²SCAN single point with band energies, 6 runs (30 atoms, 24 k-points): from 4 s (bands at 7 k-points) to 93 s (bands at 320 k-points) on 16 vCPUs, summing to 4.6 min.", "r²SCAN single point with band energies (30 atoms, 24 k-points, bands at 1 k-point): 13 s on 4 vCPUs (AMD EPYC).", "BoltzTraP2, band interpolation and Boltzmann transport (30 atoms, 9 bands, 532 irreducible k-points): 14 s on 4 vCPUs (AMD EPYC).", "Together these used 75 vCPU-minutes."]}}